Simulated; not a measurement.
{"formula": "Ti2Be17", "space_group": "R-3m", "property": "Seebeck coefficient against doping and temperature", "of": {"carriers": "electrons"}, "method": {"name": "Boltzmann equation at a constant relaxation time, on r²SCAN's bands with spin–orbit coupling", "program": "The DFT code and BoltzTraP2 26.3.1", "known_error": "In our tests on six undoped semimetals at 300 K, it had the wrong sign in four, and missed the measured coefficients by 9 to 177 μV/K. In later tests with the DFT code on ScAs and WSi₂, whose bands overlap by over 1 eV, it had the right signs, and missed their small coefficients by up to 7 μV/K. Our only test on a doped crystal whose bands overlap by over 0.1 eV in r²SCAN was Cu₃SbSe₄, which is really a semiconductor, and there it missed measured coefficients by up to 340 μV/K."}, "notes": ["Each mass is that of one parabolic band with as many electrons and the same conductivity or Seebeck coefficient. Those are of the electrons alone, and count the undoped crystal's own among them.", "The values without an axis are for grains of all orientations side by side.", "While one sign of carrier conducts, the coefficient depends on how the relaxation time changes with energy, and not on its length. The second set of values has scattering in proportion to the density of states, which in doped crystals missed measurements by more, nearly always falling short, and sometimes had the wrong sign. Among undoped semimetals it had the measured sign in CoSi, NbP, NbAs, TaAs and ScAs, but on r²SCAN's bands not in Fe₂VAl.", "Doping only moves the Fermi level in the static crystal's bands, which is crude at 10²¹ per cm³. Phonon drag and polarons are left out, and whether the crystal can be so doped or so heated isn't calculated."], "caution": "Some of these results are doubtful; see the notes after them.", "structure": {"cell": {"a": 7.332, "c": 10.73}, "sites": [["Ti", "6c", 0, 0, 0.3362], ["Be", "6c", 0, 0, 0.0988], ["Be", "9d", 0.5, 0, 0.5], ["Be", "18f", 0.2951, 0, 0], ["Be", "18h", 0.1645, 0.8355, 0.4889]], "relaxed_in": "r²SCAN", "starting_structure": "a calculated one from the Materials Project"}, "values": {"seebeck_coefficient_microvolt_per_K": null}, "ground_state": {"method": "r²SCAN", "program": "dft", "energy_above_hull_meV_per_atom": 0, "magnetic_order": "none"}, "notes_on_the_results": {"notes": ["The interpolation misses further points by about 13 meV, which is more than our check allows. So the figures are only a guide, and aren't counted as this crystal's values.", "The undoped crystal's own electrons and holes change the coefficient by 10 μV/K or more up to 10²¹ per cm³ at 300 K, up to 10²¹ at 600 K and up to 10²¹ at 900 K, and the second set's often at heavier doping and lower temperature too. Those values, of which some even have their sign reversed, hang on the overlap, and on giving electrons and holes the same relaxation time.", "The bands have an overlap of 1.00 eV, against an overlap of 0.97 eV without spin–orbit coupling. A narrow gap or an overlap can change much with the method, and these results with it.", "Within 0.3 eV of their bottom, the conduction bands have minima at a point near k = (0.29, 0, 0.62) (6 valleys) and at a point near k = (0.17, 0.17, 0) (6 valleys, 0.05 eV higher). Here k is in the reciprocal axes of the conventional cell. Valleys with a barrier of under 15 meV between them count as one.", "BoltzTraP2 interpolated the bands from 744 k-points that symmetry leaves distinct, and misses further points in and around the overlap by about 13 meV.", "If the real crystal has a gap, even HSE06 may leave it too narrow or closed, since the structure was relaxed without one, which can move the bonds that set it.", "The undoped values hang on the overlap, and the coefficient above all on the assumption that electrons and holes have the same relaxation time.", "No doping that was calculated gives the coefficient the carriers' own sign, so they have no power factor."]}, "run_times": {"this_property": ["r²SCAN+SOC single point with band energies, 4 runs (19 atoms, 400 k-points): from 13 s (bands at 35 k-points) to 39 s (bands at 263 k-points) on 16 vCPUs (AMD EPYC), summing to 1.8 min.", "BoltzTraP2, band interpolation and Boltzmann transport (19 atoms, 11 bands, 744 irreducible k-points): 26 s on 4 vCPUs (AMD EPYC).", "BoltzTraP2, band interpolation and search for valleys (19 atoms, 11 bands, 744 irreducible k-points): 22 s on 4 vCPUs (AMD EPYC).", "Together these used 31 vCPU-minutes."]}}